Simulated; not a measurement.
{"title": "an adsorbed MoCl taking Cl from the terrace, and leaving as MoCl₂, on Mo(110) with 1 Cl on the cell's terrace", "sort": "a metal adatom's uptake of a ligand, and its desorption", "process": "chemical etching, by neutral molecules or atoms in a vacuum, with no ions, light or solvent", "equation": "*MoCl + *Cl → MoCl₂(g)", "notation": "A star marks an atom or group that is bound to the metal, and (g) one molecule in the gas. The adatom is written with every ligand that touches it, whether or not that also touches the terrace.", "surface": "Mo(110), with one Mo adatom as *MoCl, and 1 further Cl on the terrace in each cell (0.9 per nm²). A learned potential relaxed 240 arrangements, and DFT 3 of the lowest that have just those ligands on the adatom, a further Cl near it and a whole terrace. The lowest that kept those ligands and the terrace in DFT began the search for paths. But the energies count from a form that r²SCAN+rVV10 puts about 0.18 eV lower. It came from a later check, which compared the minima that DFT had already met with any new ones that a learned potential proposed and DFT relaxed, with the further Cl at any distance. Another may be lower still.", "series": [{"series": "A metal's adatom takes a ligand from the terrace and desorbs (the element that it takes: Cl; the atoms of that element that it already has: 1; its other ligands, which are O atoms: 0; the atoms of that element on the cell's terrace: 1)", "what_changes": "the metal and its face", "here": "Mo on Mo(110)"}, {"series": "A metal's adatom takes a ligand from the terrace and desorbs (the metal and its face: Mo on Mo(110); the atoms of that element that it already has: 1; its other ligands, which are O atoms: 0; the atoms of that element on the cell's terrace: 1)", "what_changes": "the element that it takes", "here": "Cl"}, {"series": "A metal's adatom takes a ligand from the terrace and desorbs (the metal and its face: Mo on Mo(110); the element that it takes: Cl; its other ligands, which are O atoms: 0; the atoms of that element on the cell's terrace: 1)", "what_changes": "the atoms of that element that it already has", "here": 1}, {"series": "A metal's adatom takes a ligand from the terrace and desorbs (the metal and its face: Mo on Mo(110); the element that it takes: Cl; the atoms of that element that it already has: 1; the atoms of that element on the cell's terrace: 1)", "what_changes": "its other ligands, which are O atoms", "here": 0}, {"series": "A metal's adatom takes a ligand from the terrace and desorbs (the metal and its face: Mo on Mo(110); the element that it takes: Cl; the atoms of that element that it already has: 1; its other ligands, which are O atoms: 0)", "what_changes": "the atoms of that element on the cell's terrace", "here": 1}], "method": {"slab": "The slab was cut from the bulk crystal, with 4 atomic layers. The lowest 2 are held at the bulk's places. For this record DFT relaxed all but the 32 held atoms of the slab's 67 (Mo₆₅Cl₂), in a periodic cell of 10.89 by 10.89 Å at 109° (1.12 nm²) that is 22.5 Å high.", "dft": "Plane-wave PAW DFT, with a cutoff of 510 eV (around which the plane waves fade out), a 3×3 mesh of k-points centred on Γ, Gaussian smearing of 0.2 eV and a dipole correction. Each gas is one molecule in a box, at the same cutoff. Structures were converged on r²SCAN+rVV10's own forces, to 0.03 eV/Å unless a doubt says otherwise, by our optimiser, in which a learned potential only chooses the next point. Each energy is then a single point with a search for lower electronic states, magnetic ones included. The values in rev-vdW-DF2 and RPBE are such single points on r²SCAN+rVV10's structures, and not those methods' own minima or saddles. RPBE has no dispersion term, so can put a state that dispersion binds, as it does a large adsorbed molecule, far too high.", "search": "Paths were searched with the potential PET-MAD (PET-MAD-S 1.6, learned from r²SCAN without spin), with D3(BJ) added. From 2 choices of reacting atoms it relaxed 240 poses with the bonds half made, tried to climb from 0 of them to saddles, and drove the bonds from 78 other starts, and found 0 paths. The choices were of these sorts: with Cl pulled along the terrace; with Cl pulled off the terrace. 2 of the lowest paths were then tried in DFT. A path, or another reaction altogether, may exist. Beside those counts, a second search from 20 new starts, with another learned potential, offered DFT two further paths.", "zero_point_terms": "They are harmonic, from the vibrations of 8 atoms at and around the reacting bonds, with all the others held.", "warnings": "The optimiser's points go through the program's interface for dynamics, which can warn of a trajectory's energy whenever the search jumps to an unrelated structure. A real change of electronic state at a given structure shows against its single point, and is then listed as a doubt."}, "known_errors": ["This sort of step hasn't been checked against measurements. In a related check of 14 measured bonds of H, O, Cl and I atoms to metals, r²SCAN+rVV10 overbound by a mean 12% (28% in the four with a halogen), where RPBE erred by 5%.", "In 25 such steps whose site and path were searched again, from other seeds and harder, the barrier moved by a mean 0.09 eV (16%). It fell by 0.1 to 0.2 eV in four, and rose by 0.1 to 0.5 eV in six. ", "Energies are electronic ones, extrapolated to no smearing, with no zero-point, thermal or entropy terms and no spin–orbit coupling. They hold for this slab and coverage, and the slab's size wasn't varied for this case.", "The adatom stands for one that a step edge, an ion or earlier etching has supplied, and the cost of making it isn't included. Real metals often etch through a thicker reacted layer, or as dimers and trimers, which weren't calculated."], "doubts": ["The leaving molecule has an open shell, for which semilocal DFT without spin–orbit coupling is less sure. That bears only on the energies to the gas.", "Some of these results are doubtful; see the notes after them."], "reacting_bonds": {"mechanism_searched": "The adatom binds one more Cl, which may also stay bound to the terrace. The path ends at the adsorbed MoCl₂, if that has a minimum, and the desorption is then given only as an energy.", "bonds_to_form": ["Mo65–Cl67"], "bonds_free_to_break_or_stay": ["Mo61–Cl67", "Mo64–Cl67", "Mo60–Cl67"]}, "outcome": "No path for this step was found, so the barrier is unknown. The search ended thus: “It reacted in another way first.” The product is the lowest that a separate search with the potential found, relaxed by DFT.", "values": [{"quantity": "barrier", "definition": "No path was found.", "eV": null}, {"quantity": "reaction energy", "definition": "The energy of the products apart less that of the surface before the step. It's negative where the step releases energy.", "eV": {"r²SCAN+rVV10": 5.76, "rev-vdW-DF2": 6.06, "RPBE": 4.49}, "agreement": "The slab's 2 methods with dispersion agree on the sign, and span 0.30 eV, or 5% of r²SCAN+rVV10's value. RPBE, without dispersion, has the same sign as r²SCAN+rVV10.", "zero_point_term_to_add_eV": {"r²SCAN+rVV10": -0.04}}, {"quantity": "reaction energy to the lowest adsorbed product found", "definition": "The energy of the lowest adsorbed product of a separate search, to which no path was calculated, less that of the surface before the step. In it the adatom is on 4 terrace atoms, and has Cl at 2.38 Å (on 1 terrace atom) and Cl at 2.38 Å (on 1 terrace atom).", "eV": {"r²SCAN+rVV10": 0.08, "rev-vdW-DF2": 0.0, "RPBE": -0.06}, "agreement": "The slab's 2 methods with dispersion span 0.08 eV. RPBE, without dispersion, has the opposite sign to r²SCAN+rVV10."}, {"quantity": "desorption energy from the lowest adsorbed product found", "definition": "The energy of the products apart less that of this adsorbed product. No barrier to it was searched for.", "eV": {"r²SCAN+rVV10": 5.68, "rev-vdW-DF2": 6.05, "RPBE": 4.55}, "agreement": "The slab's 2 methods with dispersion agree on the sign, and span 0.37 eV, or 7% of r²SCAN+rVV10's value. RPBE, without dispersion, has the same sign as r²SCAN+rVV10."}], "states": {"about": "All of these are r²SCAN+rVV10's, unless a key names another method. An atom's number is its place in the cell, and a bonded neighbour is any atom within about 1.3 times the sum of the covalent radii, which at a saddle can be a mere contact. Energies count from the surface before the step, with any arriving gas far away. Atoms' moments are Hirshfeld's. Where a molecule has no bound empty level, its LUMO is a state of its box. A d band's centre is taken from 10 eV below the Fermi level to 5 eV above. The dipole is the whole cell's, and is positive where its positive end is on top.", "in_order": [{"state": "the surface before the step", "is": "a minimum", "energy_eV": 0.0, "lengths_Å": {"Mo65–Cl67": 5.42, "Mo61–Cl67": 2.56, "Mo64–Cl67": 2.5, "Mo60–Cl67": 2.56}, "bonded_neighbours_Å": {"Mo60": "Cl67 2.56, 10 Mo at 2.65 to 3.15", "Mo61": "Cl67 2.56, 10 Mo at 2.65 to 3.15", "Mo64": "Cl67 2.50, 10 Mo at 2.66 to 3.17", "Mo65": "Mo53 2.41, Mo58 2.41, Mo54 2.59, Mo57 3.01, Cl66 2.47", "Cl67": "Mo64 2.50, Mo61 2.56, Mo60 2.56"}, "bader_charges_e": {"Mo60": 0.1, "Mo61": 0.11, "Mo64": 0.14, "Mo65": 0.21, "Cl67": -0.65}, "work_function_eV": 4.51, "d_band_centres_from_the_fermi_level_eV": {"Mo60": -0.42, "Mo61": -0.42, "Mo64": -0.4, "Mo65": -0.05}, "dipole_e_Å": 0.19}, {"state": "the surface after the step", "is": "a minimum", "bonded_neighbours_Å": {"Mo60": "10 Mo at 2.65 to 3.14", "Mo61": "10 Mo at 2.65 to 3.15", "Mo64": "10 Mo at 2.65 to 3.14"}, "bader_charges_e": {"Mo60": -0.07, "Mo61": -0.07, "Mo64": -0.07}, "work_function_eV": 4.74, "dipole_e_Å": 0.08}, {"state": "the leaving gas", "is": "a molecule of MoCl₂", "lengths_Å": {"Mo65–Cl67": 2.26}, "bonded_neighbours_Å": {"Mo65": "Cl67 2.26, Cl66 2.26", "Cl67": "Mo65 2.26"}, "bader_charges_e": {"Mo65": 1.13, "Cl67": -0.56}, "moments_muB": {"molecule": 4.0, "Mo65": 3.76, "Cl66": 0.12, "Cl67": 0.12}, "homo_lumo_gap_eV": {"r²SCAN+rVV10": 1.27}}]}, "structures": {"about": "Positions in Å of the reacting groups and the atoms that hold them, with the vacuum along +z. The minima and saddles are r²SCAN+rVV10's. The slab is periodic in its plane, so two bonded atoms may be printed a cell apart.", "the surface before the step": "Mo53 6.36 5.14 12.62; Mo54 5.41 7.73 12.77; Mo57 9.03 5.17 12.66; Mo58 8.17 7.70 12.62; Mo60 9.95 2.61 12.63; Mo61 11.74 5.15 12.63; Mo64 12.78 2.52 12.63; Mo65 7.04 6.58 14.43; Cl66 5.14 7.92 15.27; Cl67 11.46 3.45 14.53", "the surface after the step": "Mo53 6.35 5.13 12.59; Mo54 9.08 -2.57 12.59; Mo57 9.08 5.13 12.59; Mo58 8.17 7.70 12.59; Mo60 9.98 2.57 12.59; Mo61 11.80 5.13 12.59; Mo64 12.71 2.57 12.58"}, "notes_on_the_results": {"doubts": ["Another form of this site rearranged as DFT relaxed it, and ended 0.30 eV below the one from which the first paths were sought."]}, "run_times": ["search for an adatom's site with the learned potential PET-MAD and D3(BJ), 2 runs (67 atoms): 395 to 444 s each on 16 vCPUs (AMD EPYC).", "r²SCAN+rVV10 relaxation, with the learned potential PET-MAD choosing the steps, 9 runs (64 to 67 atoms): 94 to 468 s each on 16 vCPUs (AMD EPYC, Intel Xeon, Intel Xeon 6975P-C).", "r²SCAN+rVV10 single point, with a search for lower electronic states, 9 runs (64 to 67 atoms): 433 to 1,057 s each on 16 vCPUs (AMD EPYC, AMD EPYC 9755, Intel Xeon).", "r²SCAN+rVV10 relaxations of a molecule in the DFT code, from several shapes and spins (3 atoms): 1,326 s on 8 vCPUs (AMD EPYC).", "search for the step's paths with the learned potential PET-MAD and D3(BJ), 2 runs (67 atoms): 2,377 to 3,987 s each on 16 vCPUs (AMD EPYC).", "starts for a second search with the learned potential PET-MAD and D3(BJ), 2 runs (67 atoms): 235 to 267 s each on 8 vCPUs (AMD EPYC).", "searches for saddles and their ends with a learned potential, and not DFT, 2 runs (67 atoms): 45 to 70 s each on one shared H100.", "single points on a second search's paths with the learned potential PET-MAD and D3(BJ), 2 runs (67 atoms): 24 to 63 s each on 4 vCPUs (AMD EPYC).", "r²SCAN+rVV10 search for saddles and their ends in the DFT code, with the learned potential PET-MAD choosing the steps, 2 runs (67 atoms): 5,752 to 15,074 s each on 16 vCPUs (AMD EPYC, Intel Xeon).", "search for the lowest product with the learned potential PET-MAD and D3(BJ) (67 atoms): 97 s on 16 vCPUs (AMD EPYC).", "r²SCAN+rVV10 relaxation of a molecule in the DFT code, with the learned potential PET-MAD choosing the steps, 4 runs (3 atoms): 80 to 464 s each on 8 vCPUs (AMD EPYC).", "r²SCAN+rVV10 single point of a molecule in the DFT code, with a search for lower electronic states, 2 runs (3 atoms): 24 to 34 s each on 8 vCPUs (AMD EPYC).", "rev-vdW-DF2 single point of a molecule in the DFT code, with a search for lower electronic states (3 atoms): 24 s on 8 vCPUs (AMD EPYC).", "RPBE single point of a molecule in the DFT code, with a search for lower electronic states (3 atoms): 26 s on 8 vCPUs (AMD EPYC).", "rev-vdW-DF2 single point, with a search for lower electronic states, 3 runs (64 to 67 atoms): 305 to 480 s each on 16 vCPUs (AMD EPYC, AMD EPYC 9755).", "RPBE single point, with a search for lower electronic states, 3 runs (64 to 67 atoms): 220 to 449 s each on 16 vCPUs (AMD EPYC, AMD EPYC 9755).", "r²SCAN+rVV10 force constants by finite differences in the DFT code, 2 runs (64 to 67 atoms): 958 to 2,826 s each on 16 vCPUs (AMD EPYC, AMD EPYC 9755).", "r²SCAN+rVV10 force constants by finite differences in the DFT code (3 atoms): 108 s on 8 vCPUs (AMD EPYC)."]}